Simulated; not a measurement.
{"material": "amorphous SiO₂/largely crystalline HfO₂ with an oxide layer of 75% Mg and 25% Y", "family": "dipole layers between amorphous silica and largely crystalline hafnia", "design": {"dopant": "Mg", "codopant": "Y", "share": 25}, "added_cations_1e14_per_cm2": {"Mg": 5.44, "Y": 1.81}, "method": "Learned potentials made this structure. NEP89 quenched the two films, and PET-MAD relaxed them, and then, with every mass set to 25 u, melted the middle of the stack at 5000 K, held it at 3200 K for 4.5 ps, cooled it to 1400 K in 9 ps and then to 100 K, and relaxed it. r²SCAN at 500 eV (PAW, Γ point, dipole correction) then relaxed it for up to 12 steps, towards 0.12 eV/Å. Atoms tagged 0 stayed where the potentials put them, and those tagged 2 moved as one body. The undoped stacks' and crystalline oxides' values were calculated beforehand in the DFT code, with the same PAW files. A threshold shift is the vacuum step of a blank, which is the same stack with a layer of HfO₂, less this stack's.", "check_against_measurements": "This method missed its check: for six elements, differences between mean shifts were 0.32 V off, where 0.25 was allowed and predicting no change gives 0.44. That supports a large change's direction, and not its size. The other quantities are unchecked. Measured with Y alone, in other stacks: −0.14 V for 0.1 nm of its oxide, and −0.22 V for 0.7 nm (Zheng et al., IEEE Transactions on Electron Devices, 2022).", "limits": "There is no silicon channel, gate metal or fixed charge, and the layer was put at the interface by hand. The potentials have no explicit long-range electrostatics. PET-MAD's energies favour large dipoles more than r²SCAN's do, so it probably exaggerates differences between layers. The slab's free faces can set its gap. The melt's height is fixed by an assumed volume for each oxide, which the added thickness mostly repeats.", "note": "This is one small glass. Its step scatters from glass to glass by 0.6 to 1.2 V, depending on the layer, so only the mean of many is a prediction. A state's shares are as the DFT code divides it among the atoms, and another division would give other shares.", "zero_of_the_shifts": "The blank only adds HfO₂ to HfO₂, which should shift nothing, yet its vacuum step lies 0.26 ± 0.05 V from that of the stack with no layer, for an unknown cause. So the zero of these shifts is unsure by about that much, and those from the blank were mostly more negative than the measured ones.", "threshold_shift_of_all_cells_V": {"mean": -0.3, "standard_error": 0.068, "cells": 128, "mean_from_the_stack_with_no_layer": -0.035}, "r2SCAN": {"vacuum_step_hafnia_less_silica_eV": -1.234, "slab_gap_eV": 3.933, "highest_filled_state_shares": {"Si": 0.0, "O": 0.93, "Hf": 0.06, "Mg": 0.01, "Y": 0.0}, "lowest_empty_state_shares": {"Si": 0.0, "O": 0.39, "Hf": 0.61, "Mg": 0.0, "Y": 0.0}, "threshold_shift_V": -0.787, "largest_force_left_eV_per_angstrom": 0.062, "dopants": {"Mg": {"effective_coordination_number": 4.05, "oxygen_bond_angstrom": 1.999, "share_of_its_oxygens_on_Si": 0.62, "share_of_its_oxygens_on_Hf": 0.54}, "Y": {"effective_coordination_number": 5.65, "oxygen_bond_angstrom": 2.274, "share_of_its_oxygens_on_Si": 0.33, "share_of_its_oxygens_on_Hf": 0.67}}, "Si_O_Si_bridges": 40, "oxygens_on_one_Si": 15, "O_O_bonds": 0}, "structure_from_the_learned_potentials": {"cell_angstrom": [10.5, 10.5, 28.0], "elements": "Si O O Si O O Si O O O O O O O O O O O Si Si O Si O O O O Si Si O O Si O O Si Si O Si O Si Si O O O O Si Si O O O O O O O Si Si O O O Si Si Si O O Si O O O Si O O O Si O Hf Hf O Hf O O O Hf O O Hf O O O O O O Hf Hf Hf O O O O Hf O Hf Hf O O Hf Hf O O Hf O Hf Hf O Hf O Hf O Hf O O O O O Hf O O Hf O O O Hf O O O O O O O O O O O Hf O Hf Mg Mg Mg O O Mg Mg O Y O Mg O O O Y O O", "tags": "11011001011100100110111101100100010001010000011110010010001101101000101011122212211221222112121122221112122112222112111122112212112121122122111211111111111111111", "positions_angstrom": [[4.192, 10.421, 11.469], [3.455, 6.613, 9.813], [6.627, 9.704, 5.363], [9.402, 0.396, 10.778], [7.258, 5.422, 12.998], [6.718, 4.893, 7.557], [4.509, 2.993, 8.27], [5.877, 2.9, 9.109], [7.6, 8.615, 7.655], [8.978, 6.735, 14.72], [5.193, 4.084, 12.139], [6.55, 8.236, 10.002], [5.556, 5.339, 5.22], [1.045, 4.351, 5.88], [4.093, 9.958, 9.917], [8.348, 3.036, 8.22], [1.243, 9.675, 5.494], [7.276, 4.59, 10.308], [0.894, 4.734, 12.053], [0.204, 8.68, 6.27], [2.549, 5.006, 11.685], [6.771, 1.305, 12.231], [2.727, 0.034, 12.197], [0.855, 8.242, 10.434], [4.457, 6.346, 7.339], [7.87, 0.646, 11.214], [3.334, 6.473, 11.436], [7.862, 9.688, 6.44], [9.864, 2.401, 6.183], [0.301, 3.993, 10.72], [4.021, 10.445, 8.38], [7.293, 3.114, 5.772], [2.915, 6.08, 5.247], [0.844, 2.71, 9.844], [3.371, 5.82, 8.402], [4.822, 3.277, 6.69], [7.117, 3.914, 8.801], [9.114, 9.575, 9.75], [1.555, 5.878, 6.136], [6.777, 4.268, 11.866], [3.652, 4.265, 8.82], [3.831, 10.454, 5.259], [1.917, 5.953, 7.717], [3.85, 1.557, 8.469], [6.113, 4.17, 6.218], [1.217, 0.157, 12.981], [4.76, 6.561, 12.187], [10.488, 6.001, 12.44], [5.193, 1.24, 11.57], [1.891, 1.73, 6.112], [5.171, 9.845, 7.398], [2.229, 2.296, 10.515], [8.015, 0.734, 6.928], [0.844, 2.901, 6.617], [7.851, 6.949, 13.598], [9.223, 9.119, 5.762], [2.683, 10.059, 7.544], [0.941, 3.118, 8.23], [10.326, 8.367, 9.304], [7.86, 8.33, 9.204], [2.395, 0.167, 6.057], [0.875, 3.958, 13.463], [8.128, 7.901, 12.369], [8.362, 2.306, 6.749], [10.4, 10.468, 11.994], [4.749, 7.971, 5.34], [0.517, 7.113, 5.879], [4.431, 6.442, 5.725], [9.11, 7.265, 9.206], [0.293, 8.938, 7.877], [10.169, 1.538, 9.944], [5.069, 9.499, 5.799], [7.359, 0.561, 18.381], [5.951, 1.995, 18.64], [1.024, 2.104, 18.481], [3.704, 9.036, 20.961], [4.822, 7.288, 21.25], [6.187, 0.285, 22.722], [2.889, 8.643, 17.686], [3.703, 5.542, 20.961], [4.82, 0.287, 21.247], [4.96, 3.837, 19.095], [3.745, 7.196, 15.022], [7.485, 9.031, 22.35], [3.704, 2.039, 20.959], [2.841, 5.81, 17.63], [8.955, 5.534, 20.962], [6.231, 2.031, 20.764], [8.63, 0.281, 22.772], [8.238, 8.66, 18.198], [9.029, 3.924, 17.18], [2.237, 9.035, 22.354], [1.138, 5.376, 18.654], [3.38, 3.789, 22.774], [7.352, 2.821, 12.336], [10.239, 3.84, 19.102], [8.629, 3.78, 22.771], [4.819, 3.79, 21.247], [8.634, 7.283, 22.778], [7.482, 2.03, 22.348], [3.245, 8.725, 13.792], [4.974, 0.166, 19.131], [1.254, 9.178, 13.732], [2.234, 2.037, 22.349], [4.124, 7.256, 17.056], [0.938, 3.788, 22.723], [8.956, 9.031, 20.961], [9.039, 0.076, 17.35], [3.586, 4.024, 15.107], [10.074, 7.283, 21.253], [10.07, 3.782, 21.248], [0.985, 9.026, 20.77], [7.485, 5.532, 22.35], [7.269, 3.435, 18.116], [6.429, 9.164, 18.674], [3.386, 7.29, 22.78], [1.197, 9.237, 18.621], [2.309, 3.67, 18.909], [4.623, 1.984, 17.161], [7.922, 9.974, 15.809], [6.233, 9.029, 20.766], [6.192, 7.283, 22.724], [3.558, 3.761, 17.172], [0.06, 9.239, 16.977], [6.188, 3.786, 22.722], [2.234, 5.538, 22.353], [2.209, 0.506, 18.333], [0.981, 2.031, 20.766], [9.801, 1.959, 17.236], [6.24, 9.568, 14.92], [6.232, 5.533, 20.765], [6.687, 0.49, 13.591], [0.982, 5.531, 20.768], [1.858, 2.77, 16.688], [4.188, 10.006, 15.048], [3.38, 0.289, 22.772], [8.954, 2.03, 20.958], [0.07, 5.375, 16.937], [0.943, 7.282, 22.729], [0.939, 0.287, 22.723], [10.27, 0.244, 19.15], [6.335, 5.332, 18.534], [0.293, 7.286, 18.973], [10.07, 0.282, 21.248], [3.799, 0.047, 17.219], [9.849, 4.991, 14.226], [0.432, 7.868, 12.271], [2.461, 7.514, 12.279], [5.537, 8.921, 16.88], [3.666, 3.315, 11.227], [1.876, 2.927, 14.751], [5.343, 7.236, 18.935], [9.407, 7.298, 16.912], [6.466, 7.578, 14.309], [6.174, 7.92, 11.792], [4.821, 9.245, 12.421], [8.087, 5.809, 17.829], [8.713, 3.953, 15.339], [4.954, 5.413, 14.228], [1.278, 1.326, 13.981], [5.302, 5.454, 16.775]]}, "structure_after_r2SCAN": {"cell_angstrom": [10.5, 10.5, 28.0], "elements": "Si O O Si O O Si O O O O O O O O O O O Si Si O Si O O O O Si Si O O Si O O Si Si O Si O Si Si O O O O Si Si O O O O O O O Si Si O O O Si Si Si O O Si O O O Si O O O Si O Hf Hf O Hf O O O Hf O O Hf O O O O O O Hf Hf Hf O O O O Hf O Hf Hf O O Hf Hf O O Hf O Hf Hf O Hf O Hf O Hf O O O O O Hf O O Hf O O O Hf O O O O O O O O O O O Hf O Hf Mg Mg Mg O O Mg Mg O Y O Mg O O O Y O O", "tags": "11011001011100100110111101100100010001010000011110010010001101101000101011122212211221222112121122221112122112222112111122112212112121122122111211111111111111111", "positions_angstrom": [[4.204, 10.362, 11.439], [3.463, 6.663, 9.759], [6.627, 9.704, 5.363], [9.387, 0.315, 10.695], [7.32, 5.399, 12.815], [6.718, 4.893, 7.557], [4.509, 2.993, 8.27], [5.872, 2.911, 9.121], [7.6, 8.615, 7.655], [9.028, 6.59, 14.585], [5.259, 3.994, 12.045], [6.591, 8.131, 10.01], [5.556, 5.339, 5.22], [1.045, 4.351, 5.88], [4.088, 9.908, 9.892], [8.348, 3.036, 8.22], [1.243, 9.675, 5.494], [7.322, 4.639, 10.24], [0.947, 4.652, 11.972], [0.204, 8.68, 6.27], [2.573, 4.95, 11.541], [6.781, 1.284, 12.116], [2.733, -0.069, 12.162], [0.856, 8.09, 10.384], [4.457, 6.346, 7.339], [7.849, 0.546, 11.121], [3.332, 6.43, 11.36], [7.862, 9.688, 6.44], [9.864, 2.401, 6.183], [0.275, 3.932, 10.673], [4.021, 10.445, 8.38], [7.293, 3.114, 5.772], [2.915, 6.08, 5.247], [0.827, 2.648, 9.818], [3.371, 5.82, 8.402], [4.822, 3.277, 6.69], [7.117, 3.914, 8.801], [9.116, 9.474, 9.709], [1.555, 5.878, 6.136], [6.836, 4.222, 11.754], [3.652, 4.265, 8.82], [3.831, 10.454, 5.259], [1.917, 5.953, 7.717], [3.85, 1.557, 8.469], [6.113, 4.17, 6.218], [1.18, 0.03, 12.889], [4.776, 6.455, 12.059], [10.581, 5.902, 12.448], [5.186, 1.197, 11.496], [1.891, 1.73, 6.112], [5.171, 9.845, 7.398], [2.208, 2.233, 10.503], [8.015, 0.734, 6.928], [0.844, 2.901, 6.617], [8.047, 6.854, 13.359], [9.223, 9.119, 5.762], [2.683, 10.059, 7.544], [0.941, 3.118, 8.23], [10.333, 8.268, 9.26], [7.88, 8.253, 9.181], [2.395, 0.167, 6.057], [1.026, 3.84, 13.347], [8.552, 7.787, 12.186], [8.362, 2.306, 6.749], [10.395, 10.347, 11.878], [4.749, 7.971, 5.34], [0.517, 7.113, 5.879], [4.431, 6.442, 5.725], [9.118, 7.178, 9.1], [0.293, 8.938, 7.877], [10.154, 1.467, 9.875], [5.069, 9.499, 5.799], [7.443, 0.37, 17.925], [6.065, 1.784, 18.278], [1.115, 1.895, 18.152], [3.819, 8.818, 20.592], [4.936, 7.069, 20.881], [6.301, 0.066, 22.354], [3.006, 8.464, 17.39], [3.817, 5.323, 20.593], [4.934, 0.068, 20.879], [5.06, 3.634, 18.734], [3.853, 7.061, 14.796], [7.6, 8.812, 21.982], [3.819, 1.82, 20.591], [2.939, 5.605, 17.301], [9.069, 5.315, 20.593], [6.345, 1.812, 20.395], [8.744, 0.062, 22.404], [8.384, 8.521, 17.904], [9.103, 3.692, 16.833], [2.351, 8.816, 21.986], [1.226, 5.158, 18.278], [3.495, 3.57, 22.405], [7.427, 2.77, 12.142], [10.336, 3.634, 18.73], [8.744, 3.561, 22.403], [4.934, 3.571, 20.879], [8.748, 7.064, 22.41], [7.596, 1.812, 21.98], [3.21, 8.636, 13.692], [5.09, -0.05, 18.758], [1.215, 9.068, 13.65], [2.348, 1.818, 21.981], [4.237, 7.071, 16.803], [1.052, 3.569, 22.355], [9.07, 8.812, 20.592], [9.164, -0.125, 16.953], [3.699, 3.84, 14.845], [10.188, 7.064, 20.884], [10.184, 3.564, 20.88], [1.099, 8.807, 20.402], [7.599, 5.313, 21.982], [7.345, 3.237, 17.744], [6.554, 8.974, 18.322], [3.5, 7.071, 22.412], [1.301, 9.043, 18.28], [2.402, 3.478, 18.606], [4.735, 1.794, 16.821], [8.059, 9.727, 15.434], [6.347, 8.81, 20.398], [6.307, 7.064, 22.355], [3.676, 3.567, 16.9], [0.197, 9.037, 16.626], [6.302, 3.567, 22.353], [2.348, 5.319, 21.985], [2.314, 0.308, 18.068], [1.095, 1.812, 20.397], [9.913, 1.762, 16.873], [6.293, 9.465, 14.652], [6.346, 5.314, 20.397], [6.679, 0.555, 13.515], [1.096, 5.312, 20.399], [2.01, 2.531, 16.414], [4.221, 9.893, 14.928], [3.494, 0.07, 22.404], [9.068, 1.811, 20.589], [0.184, 5.143, 16.499], [1.057, 7.063, 22.36], [1.053, 0.068, 22.355], [10.363, 0.045, 18.784], [6.46, 5.125, 18.203], [0.396, 7.062, 18.611], [10.184, 0.063, 20.88], [3.86, -0.086, 16.919], [10.113, 4.913, 14.266], [0.208, 7.804, 12.188], [2.47, 7.457, 12.208], [5.727, 8.62, 16.534], [3.684, 3.256, 11.165], [2.03, 2.738, 14.509], [5.45, 7.032, 18.621], [9.503, 7.12, 16.671], [6.621, 7.595, 13.855], [6.172, 7.798, 11.776], [4.864, 9.193, 12.378], [8.229, 5.594, 17.573], [8.754, 3.78, 15.008], [5.044, 5.272, 14.042], [1.186, 1.204, 13.877], [5.437, 5.294, 16.451]]}, "run_times": ["melt and quench of 2 cells with the learned potential PET-MAD, 64 runs (161 atoms): 2,203 to 5,291 s each on 4 vCPUs (AMD EPYC, Intel Xeon).", "r²SCAN relaxation, 128 runs (161 atoms): 107 to 1,640 s each on 16 vCPUs (AMD EPYC, Intel Xeon).", "HSE06 single point, 4 runs (161 atoms): 355 to 599 s each on 16 vCPUs (AMD EPYC)."]}